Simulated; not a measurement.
{"formula": "RbCdI2Cl", "space_group": "P2_1/m", "property": "relaxed structure and formation energy", "method": {"name": "r²SCAN+rVV10", "program": "dft"}, "notes": ["DFT took every step of the relaxation. No distortion of lower symmetry was looked for, except any that an order of spins or orbitals brings, so the crystal may be unstable against one.", "The values with spin–orbit coupling rest on a further run, with no atom moved. All the others leave it out.", "The hull is built from a list of measured and predicted phases of these elements, in the same method. Most of those were relaxed by a learned potential and then loosely by DFT, which in a few left the potential's cell as it was.", "A label such as I1 counts that element's sites, in the structure's order.", "The formation energy is relative to bcc Rb, hcp Cd, solid I₂ and Cl₂ molecules.", "Our list of phases has no other structure of this formula, so none was compared.", "The gap of a halide in r²SCAN+rVV10 is typically 25 to 35% too narrow, by our tests.", "With spin–orbit coupling a gap in r²SCAN+rVV10 is usually too narrow, so it needn't be nearer the real one than the gap without."], "caution": "Some of these results are doubtful; see the notes after them.", "structure": {"cell": {"a": 9.542, "b": 4.639, "c": 8.981, "beta": 107.44}, "sites": [["Rb", "2e", 0.1496, 0.25, 0.267], ["Cd", "2e", 0.3103, 0.25, 0.8241], ["I", "2e", 0.6138, 0.25, 0.8827], ["I", "2e", 0.7691, 0.25, 0.3949], ["Cl", "2e", 0.075, 0.25, 0.8843]], "relaxed_in": "r²SCAN+rVV10", "before_relaxation": {"source": "a calculated one from the Alexandria database", "space_group": "P2_1/m", "cell": {"a": 8.75, "b": 4.737, "c": 11.301, "beta": 106.36}, "sites": [["Rb", "2e", 0.1751, 0.25, 0.2787], ["Cd", "2e", 0.3426, 0.25, 0.7398], ["I", "2e", 0.6451, 0.25, 0.8949], ["I", "2e", 0.681, 0.25, 0.4238], ["Cl", "2e", 0.0864, 0.25, 0.7892]]}}, "values": {"formation_energy_eV_per_atom": -1.321, "energy_above_hull_meV_per_atom": 48, "cohesive_energy_eV_per_atom": 2.6, "band_gap_eV": 3.33, "gap_is_direct": false, "least_direct_gap_eV": 3.35, "density_g_per_cm3": 4.27, "volume_Å3_per_atom": 37.93, "magnetic_order": "none", "formation_energy_with_spin_orbit_eV_per_atom": -1.312, "band_gap_with_spin_orbit_eV": 3.12, "least_direct_gap_with_spin_orbit_eV": 3.12, "dimensions_of_bonding": 3, "is_polar": false, "nearest_neighbours_Å": {"Cd–Cl": 2.46, "Cd–I": 2.78, "Rb–Cl": 3.17}, "neighbours": {"Rb": "3 Cl (2 at 3.17 and 1 at 3.29 Å) and 5 I (2 at 3.71, 2 at 3.76 and 1 at 4.12 Å)", "Cd": "1 Cl at 2.46 Å and 5 I (1 at 2.78, 2 at 2.99 and 2 at 3.42 Å) [CdClI₅ octahedron, uneven bonds, angles 80 to 102°]", "I1": "3 Cd (1 at 2.78 and 2 at 3.42 Å) and 2 Rb at 3.76 Å", "I2": "2 Cd at 2.99 Å (102° apart) and 3 Rb (2 at 3.71 and 1 at 4.12 Å)", "Cl": "1 Cd at 2.46 Å and 3 Rb (2 at 3.17 and 1 at 3.29 Å)"}, "lowest_mixture_of_other_formulas": [{"formula": "Rb2CdI2Cl2", "space_group": "I4/mmm", "share_of_atoms": 0.7, "formation_energy_eV_per_atom": -1.652, "structure_is_from": "Alexandria"}, {"formula": "CdI2", "space_group": "P6_3mc", "share_of_atoms": 0.3, "formation_energy_eV_per_atom": -0.71, "structure_is_from": "the Materials Project"}], "energy_above_that_mixture_meV_per_atom": 48}, "notes_on_the_results": {"notes": ["The crystal's relaxation moved far from the starting structure.", "Through its 5 I and 1 Cl, Cd shares edges with 4 Cd. That count leaves out Rb.", "The crystal's strongest bonds, judged by their lengths, formed layers before its relaxation, and now form a three-dimensional network. A bond that joins them, Rb–Cl, has shortened from 5.37 to 3.29 Å.", "Started from a learned potential's guess instead, DFT relaxes the crystal into another form, which isn't clearly lower.", "No moments survive from a start with parallel spins.", "The band gap is indirect, from the zone-boundary point k = (0.5, 0, 0) to Γ. The least direct gap lies at Γ. Here k is in the reciprocal axes of the conventional cell."], "on_the_method": {"known_error": "On compounds with a large volume per atom in our tests, it missed measured formation enthalpies by 0.06 eV per atom and volumes by 1.7% on average. Its competing phases and elements may have used any of our builds. Put on one zero, their energies agreed within 0.13 meV per atom in nine of ten, but about one magnetic run in fifty ended in another state."}}, "run_times": {"relaxation_and_ground_state": ["The learned potential PET-MAD, first guess at the structure, which DFT may not use (10 atoms): 13 s on 4 vCPUs (AMD EPYC).", "r²SCAN+rVV10 single point, 3 runs (10 atoms): from 18 s (24 k-points) to 35 s (30 k-points, spin-polarised) on 4 vCPUs (Intel Xeon), summing to 86 s.", "r²SCAN+rVV10 relaxation, 6 runs (10 atoms): from 3 s (24 k-points, 2 steps) to 27 s (18 k-points, 15 steps) on 16 vCPUs, summing to 93 s.", "r²SCAN+rVV10 single point with band energies (10 atoms, 32 k-points, bands at 68 k-points): 13 s on 16 vCPUs (Intel Xeon).", "r²SCAN+rVV10 single point with band energies (10 atoms, 32 k-points, bands at 20 k-points): 31 s on 4 vCPUs (Intel Xeon).", "r²SCAN+rVV10+SOC single point with band energies, 2 runs (10 atoms, 24 k-points): 14 s (with a search for the band edges over many further k-points) and 15 s (bands at 11 k-points) on 16 vCPUs (Intel Xeon).", "Together these used 45 vCPU-minutes."]}}